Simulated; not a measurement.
{"formula": "EuAsO2I", "space_group": "P2_1/m", "property": "band gap", "method": {"name": "HSE06, without phonons or spin–orbit coupling", "program": "our DFT code", "known_error": "In our tests on three rock-salt chalcogenides of divalent europium, HSE06's gap was 1 to 1.5 eV narrower than the measured one, and we have no test on its other compounds."}, "notes": ["The least direct gap is taken within one spin.", "With divalent europium this gap depends on the code: VASP's is usually about 0.3 eV narrower than our DFT code's.", "Spin–orbit coupling, which is left out, may narrow this gap.", "In our tests on 207 iodides, it took 0.2 eV off the gap in the median, and up to 0.5.", "HSE06's band edges were sought on its k-mesh, at points where the ground state's bands lie at or near their edges, and where its own levels pointed to a narrower gap. So a place that symmetry doesn't fix is usually taken from those bands, and is only rough.", "HSE06 with spin–orbit coupling isn't set up here for magnets.", "Coordinates of k are in the reciprocal axes of the conventional cell.", "The remaining notes are on the crystal's structure and ground state.", "r²SCAN can make the volume of a compound of divalent Eu 5% too small.", "r²SCAN puts europium's filled 4f states too high, so the real gap may be much wider than r²SCAN's.", "The ground state's two gaps alone don't show whether spin–orbit coupling has inverted the bands.", "r²SCAN can choose the wrong magnetic order, or give one to a crystal that really has none."], "caution": "The crystal's structure or ground state is in some doubt; see the notes after the results.", "values": {"band_gap_eV": 2.31, "gap_type": "indirect, but nearly direct", "valence_top_at": "near k = (0.48, 0.28, 0.03)", "conduction_bottom_at": "near k = (0.28, 0.36, 0.19)", "least_direct_gap_eV": 2.33, "least_direct_gap_at": "near k = (0.28, 0.36, 0.19)", "band_gap_with_spin_orbit_eV": null}, "structure": {"cell": {"a": 7.212, "b": 4.218, "c": 7.509, "beta": 103.45}, "sites": [["Eu", "2e", 0.0783, 0.25, 0.3169], ["As", "2e", 0.5883, 0.25, 0.3838], ["O", "2e", 0.4323, 0.25, 0.5454], ["O", "2e", 0.8254, 0.25, 0.5161], ["I", "2e", 0.2287, 0.25, 0.9341]], "relaxed_in": "r²SCAN", "starting_structure": "a calculated one from the Open Quantum Materials Database"}, "ground_state": {"method": "r²SCAN", "program": "our DFT code", "energy_above_hull_meV_per_atom": 85, "band_gap_eV": 0.49, "band_gap_with_spin_orbit_eV": 0.29, "magnetic_order": "ferromagnetic", "kind_of_order_is_decided_in_this_method": false}, "notes_on_the_results": {"notes": ["At their nearest, the two edges' k-points lie 0.23 Å⁻¹ apart.", "Both edges belong to the majority spin.", "The remaining notes are on the crystal's structure and ground state.", "The magnetic order is undecided, since the lowest states are too close to rank with confidence."]}, "run_times": {"this_property": ["Our DFT code, HSE06 single point with band energies (10 atoms, 45 k-points, bands at 10 k-points, spin-polarised): 77 s on 16 vCPUs (Intel Xeon)."]}}